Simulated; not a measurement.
{"formula": "Sc4MnPt5", "space_group": "P4/mmm", "property": "magnetic moments under pressure", "method": {"name": "r²SCAN, from cells of slightly less and more volume with the shape and atoms relaxed, at 0 K", "program": "dft", "known_error": "In our tests of r²SCAN on three strongly magnetic metals, the net moment's fall with pressure was within 12% of the measured one in two of them, but three times too small in YFe₂, and in 29 crystals whose d ln m/d ln V was 1 or more, another meta-GGA found no magnetic order in half, and typically differed by a factor of two in the rest."}, "notes": ["The values leave out spin–orbit coupling.", "The remaining notes are on the crystal's structure and ground state.", "r²SCAN can give a metal moments that are too large, or that the real one lacks, and can choose the wrong order."], "caution": "The crystal's structure or ground state is in some doubt; see the notes after the results.", "values": {"log_moment_slope_with_log_volume": 0.16, "hydrostatic_bulk_modulus_GPa": 154}, "structure": {"cell": {"a": 3.272, "c": 16.05}, "sites": [["Sc", "2g", 0, 0, 0.1903], ["Sc", "2g", 0, 0, 0.3964], ["Mn", "1a", 0, 0, 0], ["Pt", "1d", 0.5, 0.5, 0.5], ["Pt", "2h", 0.5, 0.5, 0.0925], ["Pt", "2h", 0.5, 0.5, 0.2929]], "relaxed_in": "r²SCAN", "starting_structure": "a calculated one from the Alexandria database"}, "ground_state": {"method": "r²SCAN", "program": "dft", "energy_above_hull_meV_per_atom": 26, "magnetic_order": "ferromagnetic", "kind_of_order_is_decided_in_this_method": false}, "notes_on_the_results": {"notes": ["With 2% less and more volume (steps of 0.02 in ln V), and the shape and atoms relaxed, in the same magnetic order, the pressure changes by +3.22 and −2.93 GPa, which is a bulk modulus of 154 GPa. Each 1% of volume changes a by 0.34% and c by 0.32%.", "The integral of the spin density's size, which is 0.50 μB per atom, changes by −0.32% when squeezed and by +0.33% when stretched, so d ln m/d ln V is 0.16. The net moment changes by −0.009 and +0.009 μB per formula unit.", "The remaining notes are on the crystal's structure and ground state.", "The magnetic order is undecided, since the lowest states are too close to rank with confidence."]}, "run_times": {"this_property": ["r²SCAN relaxation in a fixed cell, 7 runs (10 atoms, 484 k-points, spin-polarised): from 18 s (2 steps) to 42 s (3 steps) on 16 vCPUs, summing to 3.0 min."]}}